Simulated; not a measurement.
{"formula": "Ag5IO6", "space_group": "R-3c", "property": "an insulator's quasiparticle gap, with spin–orbit coupling", "method": {"name": "G₀W₀ with spin–orbit coupling, starting from the crystal as relaxed in r²SCAN", "program": "dft", "run_in": "G₀W₀ with spin–orbit coupling", "as_run": ["G₀W₀ from r²SCAN, by the DFT code, on the structure that r²SCAN relaxed in the DFT code, with the screening's full dependence on frequency and without phonons. Each band edge is then moved as spin–orbit coupling moves it in r²SCAN."], "by_quantity": ["band gap, least direct gap: G₀W₀ from r²SCAN, plus r²SCAN's shift by spin–orbit coupling"], "in_general": "One step of many-body perturbation theory corrects the band edges, usually r²SCAN's. With elements beyond Ni, each then moves as spin–orbit coupling moves it in r²SCAN. Excitons and phonons are left out. On 23 heavy-atom crystals it missed measured gaps by 0.2 eV on average and 0.9 at worst, mostly too wide. Beyond those, CsF's was 0.8 too narrow. Copper's filled d levels make gaps about 1 eV too narrow, probably partly because our basis is incomplete. The DFT code calculates the quasiparticle levels, and r²SCAN's with and without the coupling. Our own scripts extrapolate the first in plane waves and k-points, interpolate them onto the crystal's denser bands, and add the coupling's effect.", "caveats": ["No parameter was fitted to measurement, but r²SCAN is G₀W₀'s usual start here because it came nearest to measured gaps in tests, which may have included this crystal."]}, "notes": ["G₀W₀ from r²SCAN, by the DFT code, on the structure that r²SCAN relaxed in the DFT code, with the screening's full dependence on frequency and without phonons. Each band edge is then moved as spin–orbit coupling moves it in r²SCAN."], "caution": "Some of these results are doubtful; see the notes after them.", "structure": {"cell": {"a": 5.9, "c": 32.557}, "sites": [["Ag", "12c", 0, 0, 0.1486], ["Ag", "18e", 0.2962, 0, 0.25], ["I", "6b", 0, 0, 0], ["O", "36f", 0.051, 0.2873, 0.4666]], "relaxed_in": "r²SCAN", "starting_structure": "a measured one from the Crystallography Open Database"}, "values": {"band_gap_by_G₀W₀_plus_r²SCAN's_shift_by_spin–orbit_coupling_in_eV": 1.12, "least_direct_gap_by_G₀W₀_plus_r²SCAN's_shift_by_spin–orbit_coupling_in_eV": 1.14, "excess_of_the_least_direct_gap_over_the_band_gap_by_G₀W₀_plus_r²SCAN's_shift_by_spin–orbit_coupling_in_eV": 0.02}, "notes_on_the_results": {"notes": ["Band gap in G₀W₀, with spin–orbit coupling: 1.12 eV, indirect, from the zone-boundary point k = (0, 0.5, 1) to Γ. The least direct gap is 1.14 eV, at Γ. Other k-points, in another valley or along a flat band, lie so near an edge in energy that whether the gap is direct is too close to tell. Taken at face value, the valence band is 0.02 eV lower at Γ than at the zone-boundary point k = (0, 0.5, 1). Here k is in the reciprocal axes of the conventional cell. Without the coupling the band gap is 1.13 eV. The steps and the error that follow are of that gap.", "In r²SCAN, G₀W₀'s two edge states lie 0.31 eV apart. With bare exact exchange in place of r²SCAN's exchange and correlation they would lie 6.7 eV apart, so screening takes back 5.6 eV. The quasiparticles' weights Z are 0.73 at the top and 0.76 at the bottom.", "Convergence: 25 k-points, with the screening and the empty bands cut off at 100 eV, give an unconverged 0.92 eV. Extrapolating the mesh, from 4 and 25 points, changes that by +0.02 eV. Extrapolating the basis, by runs with harder PAW files and cutoffs of up to 260 eV on a coarser mesh, and by a remainder that is fitted to higher cutoffs in small cells, changes it by +0.19 eV. An edge lies between the mesh's points, where the correction is interpolated. The numerical error is about ±0.06 eV, mostly from the basis."], "on_the_method": {"caveats": ["An edge lies between the mesh's points, where the correction is interpolated. The numerical error is about ±0.06 eV, mostly from the basis."], "uncertainty_of_the_calculation": {"band gap": "0.06 eV"}}}, "run_times": {"this_calculation": ["G₀W₀@r²SCAN quasiparticle energies with their ground state, 2 runs (24 atoms, 4 k-points): 53 s (891 bands, 100 eV screening cutoff) and 96 s (947 bands, 105 eV screening cutoff) on 4 vCPUs (Intel Xeon).", "G₀W₀@r²SCAN quasiparticle energies with their ground state, 2 runs (24 atoms): 29 s (25 k-points, 891 bands, 100 eV screening cutoff) and 40 s (4 k-points, 1,722 bands, 165 eV screening cutoff) on 16 vCPUs (Intel Xeon).", "G₀W₀@r²SCAN quasiparticle energies with their ground state (24 atoms, 4 k-points, 3,262 bands, 260 eV screening cutoff): 56 s on 60 vCPUs (AMD EPYC).", "r²SCAN single point with band energies, 3 runs (24 atoms): from 11 s (81 k-points, bands at 4 k-points) to 37 s (49 k-points, bands at 9 k-points) on 4 vCPUs, summing to 61 s.", "r²SCAN+SOC single point with band energies, 2 runs (24 atoms, 49 k-points): 15 s (bands at 9 k-points) and 55 s (with a search for the band edges over many further k-points) on 16 vCPUs.", "Together these used 1.8 vCPU-hours."]}}